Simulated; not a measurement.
{"material": "amorphous As₃₄Te₆₆", "family": "selector and phase-change alloys", "design": {"base": "Te", "second": "As", "second_percent": 34, "third": null, "third_percent": 0, "fourth": null, "fourth_percent": 0}, "nominal_atomic_percent": {"As": 34.0, "Te": 66.0}, "method": "One cell of this glass, which learned potentials quenched from the melt and DFT then relaxed. One cell's values scatter about the glass's. The melts were cooled under a load, which was chosen to bring six trial glasses near their measured densities. So fast a quench leaves more disorder than a real glass has, and the composition may really crystallise or unmix. VASP then calculated the cells in r²SCAN+rVV10 at one k-point, without spin. A learned potential proposes how the ions follow a strain or a field, and directions in which it slides are pinned. That can leave one cell's modulus a fifth too high. The moduli are Voigt's averages, an upper bound. Neighbours are counted within 0.4 Å of the sum of their covalent radii but not across four-membered rings, and their means are over the atoms. The mean bond length averages each kind of bond's median. The formation energy is from the elements' crystals and molecules, with no correction. The electrons' responses are plain r²SCAN's. The spectrum is of independent electrons on a finer mesh, with the empty bands raised by HSE06's shift. Tauc's line is fitted where α is 100,000 to 400,000 per cm. The index is at 1550 nm, from that spectrum alone. The index leaves out the defects' absorption, below the Tauc gap or under 0.25 eV in r²SCAN. A nearly gapless cell's index can be a fifth from the others'.", "check_against_measurements": {"summary": "Against measurements on chalcogenide films and glasses, this method's mean error, and its root-mean-square error in a change, were: density 3% low and 4% (32 cases, and 1 with no value); Young's modulus 14% low and 20% (32 cases); index 7% high and 11% (18 cases); dielectric constant κ 4% high and 24% (8 cases, and 2 with no value); Tauc gap 22% low and 29% (27 cases). Over amorphous materials of all sorts, they were 1% high and 2% for 50 bond lengths, and 1% high and 13% for 53 coordination numbers. Between like materials the Tauc gap did no better than predicting no change. There were too few cases to judge dielectric constant κ. No formation energy or thermal conductivity was compared.", "properties": {"density": {"bar": "met", "least_change_taken_as_resolved": "10%"}, "Young's modulus": {"bar": "missed, with an error in a change of 20%, against a bar of 13% and 44% for predicting no change", "least_change_taken_as_resolved": "22%"}, "refractive index": {"bar": "missed, with an error in a change of 11%, against a bar of 3.5% and 22% for predicting no change", "least_change_taken_as_resolved": "13%"}, "mean bond length": {"bar": "missed, with an error in a change of 2.7% among films, against a bar of 2% and 22% for predicting no change", "least_change_taken_as_resolved": "4%"}, "mean coordination number": {"bar": "missed, with an error in a change of 13% (15% among films), against a bar of 10% and 69% for predicting no change", "least_change_taken_as_resolved": "17%"}}, "failed": {"Tauc gap, between like materials": "an error in a change of 29%, against a bar of 9% and 24% for predicting no change"}}, "atoms_in_the_cell": {"As": 34, "Te": 66}, "density_g_per_cm3": 5.438, "youngs_modulus_gpa": 19.088, "mean_coordination": 2.42, "mean_bond_length_angstrom": 2.682, "formation_energy_ev_per_atom": 0.123, "bulk_modulus_gpa": 14.72, "shear_modulus_gpa": 7.434, "failures": [], "structure_from_the_learned_potential": {"cubic_cell_side_angstrom": 14.86, "positions_angstrom": {"As": [[9.689, 6.159, 6.098], [5.609, 5.32, 8.423], [1.648, 2.521, 10.265], [11.757, 7.132, 10.753], [14.2, 13.217, 7.203], [7.818, 7.511, 7.079], [3.567, 12.883, 3.528], [5.641, 12.222, 4.666], [5.227, 12.586, 7.061], [8.281, 12.143, 14.371], [4.178, 5.65, 4.787], [3.035, 7.423, 6.115], [9.5, 6.759, 3.675], [1.512, 11.763, 4.415], [11.441, 5.679, 12.761], [11.74, 1.285, 4.764], [2.578, 7.608, 11.913], [1.512, 11.96, 6.862], [3.088, 13.831, 6.835], [5.852, 1.707, 13.101], [0.013, 6.618, 4.249], [9.341, 8.351, 8.843], [13.7, 9.135, 12.966], [0.614, 7.36, 6.497], [9.196, 6.745, 12.993], [3.193, 1.823, 4.329], [7.413, 9.78, 6.207], [14.733, 13.535, 3.773], [1.86, 12.401, 0.527], [12.782, 11.977, 14.747], [10.576, 0.209, 14.254], [4.005, 11.061, 10.231], [4.993, 4.015, 6.406], [2.473, 11.29, 13.279]], "Te": [[5.918, 9.372, 13.778], [9.62, 1.49, 3.185], [9.28, 10.151, 4.45], [0.502, 5.912, 0.262], [14.607, 3.811, 11.373], [5.144, 3.114, 9.818], [14.353, 7.522, 10.984], [8.84, 12.352, 8.78], [10.533, 10.572, 7.355], [12.635, 14.362, 1.032], [0.274, 14.716, 14.02], [12.674, 7.167, 14.576], [3.987, 11.125, 1.631], [7.55, 3.813, 5.663], [1.537, 10.168, 9.987], [6.303, 12.272, 12.595], [7.713, 14.168, 1.011], [8.362, 6.195, 10.549], [7.971, 2.443, 14.568], [0.68, 0.016, 9.955], [7.538, 5.126, 3.179], [10.945, 11.47, 1.665], [1.98, 8.116, 3.458], [8.713, 13.949, 5.073], [14.687, 10.982, 1.482], [9.174, 2.066, 10.558], [5.378, 2.196, 2.853], [10.611, 4.186, 9.428], [6.227, 0.217, 5.358], [14.443, 2.403, 2.387], [5.428, 9.388, 4.53], [3.459, 14.252, 9.371], [0.317, 11.826, 11.881], [10.437, 0.52, 6.959], [7.274, 1.964, 8.491], [9.918, 9.071, 0.731], [3.925, 2.977, 0.569], [6.841, 14.779, 11.395], [5.018, 8.626, 11.309], [12.887, 12.122, 5.172], [12.541, 0.031, 10.505], [7.548, 9.459, 2.203], [14.563, 5.425, 8.014], [3.562, 5.804, 0.638], [11.007, 3.175, 1.409], [1.92, 8.816, 14.144], [2.791, 14.835, 12.732], [12.361, 3.724, 5.658], [11.332, 9.56, 11.768], [1.54, 3.396, 7.706], [0.048, 3.293, 14.36], [12.793, 8.343, 3.992], [3.397, 6.564, 8.874], [2.118, 4.209, 3.953], [4.466, 10.132, 7.831], [10.229, 13.009, 12.72], [7.561, 5.238, 14.425], [12.535, 2.369, 8.179], [1.771, 0.731, 2.336], [11.924, 1.745, 12.536], [11.856, 7.785, 6.541], [3.859, 5.424, 12.756], [14.851, 0.452, 5.775], [8.037, 10.172, 10.324], [11.713, 5.469, 2.808], [4.799, 14.781, 14.764]]}}, "structure_relaxed_by_dft": {"cubic_cell_side_angstrom": 14.962, "positions_angstrom": {"As": [[9.858, 6.192, 6.153], [5.912, 5.314, 8.451], [1.767, 2.748, 10.824], [11.858, 7.248, 10.857], [14.457, 13.123, 7.211], [7.858, 7.463, 6.996], [3.614, 13.058, 3.427], [5.692, 12.199, 4.453], [5.327, 12.63, 6.853], [8.272, 12.196, 14.568], [4.138, 5.54, 4.716], [3.146, 7.548, 5.842], [9.798, 6.781, 3.74], [1.55, 11.9, 4.256], [11.279, 5.95, 12.964], [11.864, 1.245, 4.849], [2.51, 7.793, 11.864], [1.616, 11.854, 6.716], [3.123, 13.804, 6.716], [5.846, 1.53, 13.016], [0.122, 6.708, 4.336], [9.264, 8.25, 8.921], [13.675, 9.49, 13.037], [0.728, 7.618, 6.548], [8.98, 6.902, 13.051], [3.446, 1.904, 4.266], [7.431, 9.762, 6.2], [14.827, 13.689, 3.788], [1.812, 12.586, 0.352], [12.822, 12.148, 14.839], [10.504, 0.314, 14.688], [4.253, 11.035, 10.27], [5.104, 4.059, 6.457], [2.446, 11.483, 13.199]], "Te": [[6.019, 9.034, 14.031], [9.631, 1.316, 3.4], [9.361, 10.248, 4.523], [0.467, 6.024, 0.593], [14.543, 3.798, 11.563], [5.426, 3.178, 9.944], [14.421, 7.49, 11.523], [8.674, 12.322, 8.788], [10.41, 10.689, 7.345], [12.669, 14.512, 1.09], [0.189, 0.097, 13.87], [12.189, 7.611, 14.785], [3.898, 11.361, 1.42], [7.533, 3.609, 5.446], [1.777, 10.353, 9.761], [6.355, 12.235, 12.73], [7.504, 14.17, 1.215], [8.19, 6.285, 10.63], [7.948, 2.6, 14.378], [0.953, 0.611, 9.428], [7.658, 5.37, 3.283], [11.115, 11.245, 1.659], [2.057, 8.273, 3.492], [8.776, 13.964, 5.456], [14.779, 11.158, 1.428], [9.412, 1.957, 10.487], [5.412, 2.774, 2.705], [10.844, 4.104, 9.528], [6.198, 14.951, 5.651], [14.653, 2.393, 2.431], [5.545, 9.386, 4.28], [3.439, 14.356, 9.277], [0.28, 11.768, 11.741], [10.61, 0.535, 7.093], [7.393, 1.81, 8.538], [9.82, 9.38, 0.038], [3.869, 3.007, 0.413], [6.855, 14.602, 11.352], [5.11, 8.675, 11.46], [13.073, 12.187, 5.196], [13.227, 14.901, 11.812], [7.542, 9.199, 2.208], [14.849, 5.65, 8.081], [3.339, 5.859, 0.484], [10.691, 3.156, 1.512], [1.764, 8.968, 14.079], [2.751, 14.826, 12.756], [12.481, 3.718, 5.718], [11.448, 9.741, 11.533], [2.141, 3.988, 8.362], [14.955, 3.436, 14.676], [12.904, 8.28, 4.112], [3.581, 6.417, 8.949], [1.956, 4.082, 4.354], [4.439, 9.754, 7.986], [10.204, 13.234, 13.077], [7.287, 5.291, 14.286], [12.79, 2.463, 8.284], [1.862, 0.687, 2.494], [11.719, 1.92, 12.952], [12.025, 7.751, 6.678], [3.545, 5.459, 12.711], [0.142, 0.346, 5.901], [8.004, 10.08, 10.407], [11.893, 5.183, 2.95], [5.04, 14.79, 14.859]]}}, "run_times": ["melt and quench on a learned NEP in LAMMPS, and an anneal on PET-MAD-S 1.6, 6 runs (100 atoms): 639 to 839 s each on 4 vCPUs (AMD EPYC, Intel Xeon).", "r²SCAN+rVV10 relaxation in VASP, 6 runs (100 atoms): 1,863 to 3,183 s each on 16 vCPUs (AMD EPYC, Intel Xeon).", "r²SCAN response to a field in VASP, with no result, 2 runs: 145 to 13,626 s each on 16 vCPUs (AMD EPYC).", "r²SCAN+rVV10 elastic constants in VASP, 6 runs (100 atoms): 948 to 1,463 s each on 16 vCPUs (AMD EPYC).", "HSE06 levels in VASP, 4 runs (100 atoms): 171 to 319 s each on 16 vCPUs (AMD EPYC, Intel Xeon).", "r²SCAN optical spectrum in VASP, 4 runs (100 atoms): 443 to 693 s each on 16 vCPUs (AMD EPYC, Intel Xeon).", "r²SCAN response to a field in VASP, 2 runs (100 atoms): 3,252 to 3,388 s each on 16 vCPUs (AMD EPYC).", "r²SCAN+rVV10 force constants in VASP (100 atoms): 640 s on 16 vCPUs (AMD EPYC)."]}